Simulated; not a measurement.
{"material": "amorphous La₀.₇Si₀.₃O₁.₆₅ on monolayer MoS₂", "family": "amorphous insulators on monolayer channels", "design": {"channel": "MoS2", "host": "La", "guest": "Si", "share": 0.3, "nitrogen": 0}, "what": "one periodic stack of amorphous La₀.₇Si₀.₃O₁.₆₅ and monolayer MoS₂, with two interfaces", "formula": "La28Mo12H8O70S24Si12", "method": "A stack is periodic, with one perfect trigonal prismatic sheet of 12 formula units between the two faces of a film of the insulator. The film was melted and quenched alone by the learned potential PET-MAD, with every mass set to 25 u, and four hydrogens on each face, which extra anions balance (two H₂O in an oxide). Restraints kept it within 21 Å, the anions apart, and each hydrogen on an anion near its face. That potential, with D3's dispersion, laid the sheet on the film and set the stack's height. Then r²SCAN+rVV10 relaxed its atoms for up to about eight steps at Γ, and r²SCAN at one other k-point lined up the sheet and the film's middle by the potentials at their atoms. The insulator's edges are medians over 6 cells of the glass alone, which PET-MAD quenched and r²SCAN relaxed. They are from PBE0 with 1/ε∞ of exact exchange, in one snapshot of PET-MAD's zero-point and 300 K vibrations. The sheet is cut from the 2H crystal, as r²SCAN+rVV10 relaxes that. Its edges are the free sheet's in HSE06, each moved as spin–orbit coupling moves r²SCAN's. The code is our DFT code, but for the crystal, the spin–orbit shifts and the glass's ε∞, which are VASP's.", "check_against_measurements": {"summary": "This method failed its check, against 20 barriers for holes by photoemission on MoS₂ and WS₂ of one or more layers. A change of insulator was 1.31 eV off (root mean square), where 0.5 was allowed and predicting no change gives 1.28. The values were 1.0 eV off, and the worst, one each of TiO₂ and ZnO, 2.5 eV. Three changes of channel on silica were 0.95 eV off, against 0.57. Six conduction edges by internal photoemission were from 0.4 eV too low to 1.4 eV too high. These figures are from before hydrogen was tethered to the anions in the melt. The channel's gap, which the barrier for electrons subtracts, is unchecked, as are the density, the permittivity and the bonds.", "properties": {}}, "caveats": ["The barriers rest on the dipoles of the film's faces, which the potential and the assumed amount of hydrogen set, and the standard errors leave that out. The potential feels no long-range field, and nothing keeps a film unpolarised. So a stack's barriers are for the film's middle, between faces whose own can differ by 2 eV. An insulator that is grown on a sheet may meet it quite differently, and its screening of the sheet's gap isn't included.", "A stack has a gap if r²SCAN gives it over 0.3 eV at its one k-point. The others are averaged in, and the mean is unsound if they are the majority.", "By our own rule, a cell is partly crystallised if its cations' strongest Bragg peak is over half a perfect crystal's. Glassy ones have 0.15 to 0.4 of it, and some lie between.", "The hybrid's gaps of these glasses can miss those of real films by about 2 eV either way. Silica's is 9.9 eV against a measured 8.9 (Afanas'ev and Stesmans, 2000).", "The quick quench leaves defects in some films, such as molecules of water, or silicon with under four anions."], "this_stack": {"electron_barrier_ev": 4.058, "hole_barrier_ev": -0.114, "r2scan_gap_at_one_k_point_ev": 0.136}, "mean_of_all_stacks": {"electron_barrier_ev": 3.73, "hole_barrier_ev": 0.213, "percent_with_a_gap": 93.75}, "partly_crystallised": false, "strongest_bragg_peak_of_the_cations": 0.296, "closest_pair_across_without_hydrogen": {"atoms": "S–O", "angstrom": 2.97}, "hydrogens_on_no_anion": 0, "oxygens_with_two_or_more_hydrogens": 0, "silicons_with_under_four_anions": 0, "quench_ps": 14.1, "structure_from_learned_potential": {"lattice_angstrom": [[11.0, 0.0, 0.0], [-5.5, 9.526, 0.0], [0.0, 0.0, 25.245]], "sites_fractional": [["Mo", 0.1857, 0.6944, 0.0485], ["S", 0.8512, 0.3603, 0.9892], ["S", 0.8522, 0.361, 0.1117], ["Mo", 0.3529, 0.0273, 0.0486], ["S", 0.0181, 0.6939, 0.9873], ["S", 0.0204, 0.6965, 0.1103], ["Mo", 0.1873, 0.1941, 0.0502], ["S", 0.8527, 0.8616, 0.9874], ["S", 0.8522, 0.8594, 0.111], ["Mo", 0.3526, 0.5263, 0.0488], ["S", 0.0214, 0.1947, 0.9893], ["S", 0.0201, 0.1941, 0.112], ["Mo", 0.5181, 0.8591, 0.0488], ["S", 0.1849, 0.5265, 0.9874], ["S", 0.188, 0.5294, 0.1107], ["Mo", 0.5183, 0.3593, 0.0496], ["S", 0.1856, 0.0277, 0.9876], ["S", 0.1862, 0.0258, 0.1111], ["Mo", 0.686, 0.6937, 0.0488], ["S", 0.3526, 0.3591, 0.9881], ["S", 0.3533, 0.3618, 0.1111], ["Mo", 0.8542, 0.0271, 0.0501], ["S", 0.519, 0.6934, 0.987], ["S", 0.519, 0.6931, 0.11], ["Mo", 0.6848, 0.1946, 0.0503], ["S", 0.3527, 0.8608, 0.9866], ["S", 0.3536, 0.861, 0.1095], ["Mo", 0.8533, 0.5283, 0.0499], ["S", 0.5208, 0.1945, 0.9876], ["S", 0.5181, 0.1932, 0.1112], ["Mo", 0.019, 0.8608, 0.0489], ["S", 0.6866, 0.5255, 0.9884], ["S", 0.6852, 0.5275, 0.111], ["Mo", 0.0202, 0.361, 0.0503], ["S", 0.6875, 0.0293, 0.9898], ["S", 0.6848, 0.0262, 0.111], ["La", 0.2815, 0.2808, 0.3596], ["O", 0.088, 0.8202, 0.4575], ["O", 0.0049, 0.2992, 0.7913], ["O", 0.0332, 0.5675, 0.2199], ["O", 0.6768, 0.4938, 0.3847], ["O", 0.8901, 0.0376, 0.5215], ["O", 0.5267, 0.0016, 0.7987], ["O", 0.3131, 0.6562, 0.2923], ["La", 0.95, 0.7028, 0.3765], ["O", 0.7787, 0.9935, 0.7808], ["La", 0.2489, 0.9902, 0.2814], ["O", 0.5166, 0.6743, 0.6508], ["Si", 0.6858, 0.4242, 0.6294], ["O", 0.1488, 0.1951, 0.6242], ["O", 0.9472, 0.5299, 0.3197], ["Si", 0.3417, 0.606, 0.3496], ["O", 0.3413, 0.8305, 0.5938], ["O", 0.5185, 0.4817, 0.7476], ["Si", 0.1603, 0.3211, 0.5875], ["La", 0.7054, 0.417, 0.8639], ["La", 0.936, 0.3059, 0.3465], ["O", 0.6126, 0.5885, 0.8731], ["La", 0.1905, 0.4462, 0.4706], ["O", 0.706, 0.2567, 0.3214], ["O", 0.6554, 0.965, 0.5702], ["La", 0.6843, 0.9955, 0.8677], ["O", 0.3423, 0.0855, 0.6808], ["O", 0.3627, 0.9983, 0.4454], ["O", 0.852, 0.9287, 0.6237], ["O", 0.522, 0.1233, 0.5405], ["O", 0.7248, 0.5173, 0.6849], ["La", 0.0817, 0.9706, 0.6572], ["O", 0.4462, 0.2688, 0.846], ["O", 0.4273, 0.7612, 0.8502], ["O", 0.194, 0.4795, 0.3734], ["La", 0.5124, 0.0653, 0.6267], ["O", 0.2258, 0.3743, 0.8692], ["O", 0.3649, 0.3984, 0.44], ["La", 0.6054, 0.3734, 0.2988], ["O", 0.4803, 0.7488, 0.7546], ["O", 0.1174, 0.8762, 0.5765], ["O", 0.4136, 0.1667, 0.3413], ["O", 0.4321, 0.9379, 0.294], ["La", 0.9065, 0.7027, 0.5188], ["O", 0.8143, 0.7822, 0.4196], ["O", 0.96, 0.2803, 0.444], ["O", 0.4445, 0.5389, 0.3399], ["O", 0.6109, 0.301, 0.7561], ["O", 0.9781, 0.287, 0.6914], ["La", 0.3369, 0.3308, 0.6849], ["La", 0.0208, 0.692, 0.7833], ["Si", 0.4254, 0.8313, 0.7939], ["O", 0.2751, 0.3487, 0.5413], ["La", 0.4488, 0.8757, 0.5007], ["O", 0.0553, 0.171, 0.3507], ["La", 0.3634, 0.0889, 0.7746], ["Si", 0.3893, 0.801, 0.259], ["O", 0.3448, 0.2404, 0.2547], ["O", 0.2454, 0.4586, 0.7387], ["Si", 0.2056, 0.9636, 0.4288], ["O", 0.5256, 0.3751, 0.6135], ["O", 0.9536, 0.8733, 0.7337], ["O", 0.2692, 0.8047, 0.2208], ["O", 0.8074, 0.5224, 0.5881], ["Si", 0.1718, 0.7684, 0.5915], ["Si", 0.9409, 0.6031, 0.2638], ["O", 0.094, 0.6311, 0.5536], ["O", 0.4171, 0.6466, 0.5022], ["O", 0.6406, 0.2731, 0.4457], ["O", 0.2092, 0.1698, 0.7478], ["O", 0.8747, 0.5314, 0.4522], ["O", 0.2811, 0.8112, 0.7676], ["Si", 0.6555, 0.4638, 0.7435], ["O", 0.915, 0.1027, 0.8786], ["O", 0.1625, 0.9249, 0.3666], ["O", 0.0201, 0.7697, 0.2783], ["O", 0.721, 0.2986, 0.6434], ["La", 0.3227, 0.6787, 0.6819], ["La", 0.0128, 0.0661, 0.802], ["Si", 0.7831, 0.9285, 0.5651], ["La", 0.75, 0.1788, 0.7447], ["O", 0.953, 0.5344, 0.8537], ["O", 0.1213, 0.714, 0.6525], ["O", 0.0248, 0.3245, 0.5633], ["La", 0.9792, 0.4604, 0.6274], ["O", 0.6498, 0.0052, 0.4583], ["O", 0.7486, 0.2292, 0.8564], ["O", 0.5202, 0.8139, 0.2244], ["La", 0.5045, 0.5776, 0.5699], ["La", 0.9027, 0.0304, 0.4214], ["O", 0.7259, 0.7663, 0.543], ["O", 0.4217, 0.7325, 0.3923], ["O", 0.7751, 0.0726, 0.3632], ["La", 0.5687, 0.6336, 0.4244], ["Si", 0.7067, 0.4404, 0.4413], ["La", 0.7087, 0.8404, 0.7026], ["La", 0.5632, 0.0613, 0.3725], ["La", 0.42, 0.5447, 0.8193], ["O", 0.24, 0.4648, 0.6256], ["La", 0.9924, 0.3478, 0.8804], ["La", 0.4152, 0.2334, 0.4943], ["O", 0.6275, 0.0012, 0.6891], ["O", 0.7815, 0.5376, 0.2446], ["O", 0.1368, 0.9345, 0.8315], ["La", 0.7794, 0.1937, 0.5084], ["Si", 0.0749, 0.3913, 0.7386], ["O", 0.1982, 0.1037, 0.4437], ["O", 0.0531, 0.5268, 0.7304], ["O", 0.7708, 0.5611, 0.7865], ["O", 0.6305, 0.4873, 0.4878], ["H", 0.5374, 0.7368, 0.2264], ["H", 0.1842, 0.7135, 0.2133], ["H", 0.321, 0.271, 0.2227], ["H", 0.9783, 0.5123, 0.1904], ["H", 0.387, 0.2489, 0.8767], ["H", 0.257, 0.3588, 0.9031], ["H", 0.6112, 0.6198, 0.9086], ["H", 0.1525, 0.93, 0.8689]]}, "structure_after_r2scan": {"lattice_angstrom": [[11.0, 0.0, 0.0], [-5.5, 9.526, 0.0], [0.0, 0.0, 25.245]], "sites_fractional": [["Mo", 0.2361, 0.7427, 0.0512], ["S", 0.901, 0.4089, 0.9909], ["S", 0.901, 0.408, 0.1127], ["Mo", 0.4029, 0.0758, 0.0511], ["S", 0.0693, 0.7429, 0.9893], ["S", 0.0696, 0.7437, 0.1132], ["Mo", 0.2362, 0.2423, 0.0521], ["S", 0.903, 0.9099, 0.9893], ["S", 0.9021, 0.9078, 0.1134], ["Mo", 0.4022, 0.5756, 0.0511], ["S", 0.069, 0.2412, 0.9907], ["S", 0.0693, 0.2421, 0.1141], ["Mo", 0.569, 0.9085, 0.0511], ["S", 0.235, 0.5753, 0.9894], ["S", 0.2369, 0.5768, 0.1135], ["Mo", 0.5703, 0.4097, 0.0518], ["S", 0.2361, 0.0763, 0.9895], ["S", 0.2362, 0.0747, 0.1135], ["Mo", 0.7365, 0.7421, 0.0508], ["S", 0.4027, 0.4081, 0.9902], ["S", 0.4034, 0.4102, 0.1136], ["Mo", 0.9024, 0.075, 0.052], ["S", 0.5694, 0.7421, 0.9889], ["S", 0.5699, 0.7419, 0.1126], ["Mo", 0.7339, 0.2408, 0.052], ["S", 0.4025, 0.9094, 0.989], ["S", 0.4039, 0.9095, 0.1127], ["Mo", 0.9029, 0.5774, 0.0518], ["S", 0.5698, 0.2431, 0.9895], ["S", 0.5683, 0.242, 0.1138], ["Mo", 0.0691, 0.9092, 0.0512], ["S", 0.7374, 0.575, 0.9895], ["S", 0.7365, 0.5771, 0.1137], ["Mo", 0.0701, 0.4092, 0.052], ["S", 0.7366, 0.0762, 0.9904], ["S", 0.7345, 0.074, 0.1137], ["La", 0.2826, 0.2943, 0.3556], ["O", 0.0741, 0.8022, 0.4532], ["O", 0.9921, 0.2829, 0.7914], ["O", 0.0254, 0.5623, 0.2191], ["O", 0.6476, 0.479, 0.3801], ["O", 0.8723, 0.0149, 0.5202], ["O", 0.52, 0.9869, 0.799], ["O", 0.2649, 0.6632, 0.3017], ["La", 0.9303, 0.6929, 0.3721], ["O", 0.7679, 0.977, 0.7807], ["La", 0.2411, 0.9926, 0.2808], ["O", 0.5028, 0.6564, 0.6504], ["Si", 0.6727, 0.4055, 0.6278], ["O", 0.131, 0.1712, 0.6249], ["O", 0.8948, 0.5089, 0.3134], ["Si", 0.3118, 0.619, 0.3571], ["O", 0.3238, 0.8111, 0.5917], ["O", 0.5076, 0.4618, 0.7455], ["Si", 0.1443, 0.2983, 0.5882], ["La", 0.692, 0.4002, 0.8595], ["La", 0.9193, 0.2991, 0.3516], ["O", 0.5862, 0.5564, 0.8771], ["La", 0.1669, 0.4306, 0.4754], ["O", 0.6924, 0.2294, 0.3169], ["O", 0.6391, 0.9486, 0.5698], ["La", 0.6768, 0.9835, 0.8678], ["O", 0.3244, 0.0714, 0.681], ["O", 0.3459, 0.9912, 0.4413], ["O", 0.8337, 0.9048, 0.6222], ["O", 0.5022, 0.1053, 0.5381], ["O", 0.7183, 0.4996, 0.6835], ["La", 0.0643, 0.9422, 0.6518], ["O", 0.4354, 0.2388, 0.85], ["O", 0.4245, 0.7481, 0.8507], ["O", 0.1684, 0.4947, 0.3838], ["La", 0.4941, 0.0456, 0.6237], ["O", 0.2238, 0.3743, 0.8746], ["O", 0.35, 0.3893, 0.4383], ["La", 0.6083, 0.3579, 0.2945], ["O", 0.4704, 0.7303, 0.7547], ["O", 0.0947, 0.8454, 0.5718], ["O", 0.4006, 0.1607, 0.3382], ["O", 0.4252, 0.9371, 0.2879], ["La", 0.8837, 0.6829, 0.5133], ["O", 0.8002, 0.7687, 0.4218], ["O", 0.9403, 0.2623, 0.4465], ["O", 0.415, 0.5555, 0.3421], ["O", 0.612, 0.2918, 0.7595], ["O", 0.9658, 0.2669, 0.6914], ["La", 0.3213, 0.3083, 0.6846], ["La", 0.0095, 0.6797, 0.7793], ["Si", 0.4189, 0.8159, 0.7941], ["O", 0.2592, 0.3267, 0.5418], ["La", 0.4201, 0.8552, 0.4962], ["O", 0.0555, 0.1865, 0.3506], ["La", 0.3509, 0.0704, 0.7746], ["Si", 0.3611, 0.7867, 0.26], ["O", 0.3413, 0.2429, 0.251], ["O", 0.2325, 0.4444, 0.7388], ["Si", 0.1865, 0.9507, 0.4259], ["O", 0.5118, 0.3584, 0.6141], ["O", 0.9541, 0.8583, 0.7329], ["O", 0.2579, 0.7973, 0.2151], ["O", 0.7915, 0.5006, 0.585], ["Si", 0.1531, 0.7406, 0.5877], ["Si", 0.9185, 0.5942, 0.2572], ["O", 0.0838, 0.6031, 0.5498], ["O", 0.399, 0.6297, 0.5011], ["O", 0.6216, 0.2596, 0.4405], ["O", 0.2123, 0.1709, 0.757], ["O", 0.855, 0.5169, 0.444], ["O", 0.2732, 0.794, 0.768], ["Si", 0.6486, 0.4507, 0.7423], ["O", 0.909, 0.0879, 0.8803], ["O", 0.1421, 0.9184, 0.3633], ["O", 0.0008, 0.7591, 0.2732], ["O", 0.7042, 0.2769, 0.642], ["La", 0.31, 0.6623, 0.6809], ["La", 0.0027, 0.0471, 0.801], ["Si", 0.7633, 0.9073, 0.5638], ["La", 0.7367, 0.1578, 0.74], ["O", 0.9391, 0.5168, 0.8519], ["O", 0.1025, 0.6902, 0.6492], ["O", 0.0076, 0.2998, 0.5642], ["La", 0.9634, 0.4379, 0.6259], ["O", 0.6271, 0.9846, 0.4578], ["O", 0.7373, 0.2145, 0.8671], ["O", 0.4726, 0.7516, 0.2307], ["La", 0.4859, 0.5573, 0.5691], ["La", 0.9063, 0.0234, 0.423], ["O", 0.7044, 0.7447, 0.5415], ["O", 0.4017, 0.7511, 0.3966], ["O", 0.7688, 0.0601, 0.366], ["La", 0.5509, 0.6289, 0.4254], ["Si", 0.6855, 0.4271, 0.4359], ["La", 0.6925, 0.8181, 0.7012], ["La", 0.5477, 0.0415, 0.3719], ["La", 0.4063, 0.5248, 0.8164], ["O", 0.2233, 0.443, 0.6258], ["La", 0.9825, 0.3351, 0.8792], ["La", 0.3977, 0.2191, 0.4903], ["O", 0.6058, 0.9769, 0.6879], ["O", 0.7663, 0.5248, 0.2296], ["O", 0.1251, 0.9149, 0.8308], ["La", 0.7549, 0.1698, 0.5088], ["Si", 0.0615, 0.3749, 0.7381], ["O", 0.1732, 0.0864, 0.4435], ["O", 0.0367, 0.5079, 0.7288], ["O", 0.7599, 0.557, 0.7849], ["O", 0.6163, 0.4764, 0.4843], ["H", 0.5022, 0.6983, 0.252], ["H", 0.1685, 0.7074, 0.2105], ["H", 0.3187, 0.28, 0.2203], ["H", 0.9722, 0.4894, 0.1936], ["H", 0.3673, 0.2242, 0.8769], ["H", 0.2627, 0.3579, 0.9062], ["H", 0.5991, 0.6128, 0.9081], ["H", 0.1463, 0.9063, 0.8673]]}, "definitions": "The barrier for holes is the channel's valence edge less the insulator's, and that for electrons is the insulator's conduction edge less the channel's. By our own rule, the glass's valence edge passes over one filled level for every 20 anions, which in oxides usually puts it 0.2 to 0.7 eV under the highest, and with nitrogen can put it further. Its conduction edge passes over up to as many empty levels that are spread over fewer than ten atoms.", "run_times": ["r²SCAN and HSE06 on the channel in our DFT code, 2 runs (3 to 12 atoms): 8 to 30 s each on 16 vCPUs (AMD EPYC, Intel Xeon).", "melt, quench and vibrations of the glass with PET-MAD, 6 runs (98 atoms): 1,743 to 2,119 s each on 4 vCPUs (AMD EPYC).", "r²SCAN relaxation of the glass in our DFT code, 6 runs (98 atoms): 202 to 848 s each on 16 vCPUs (AMD EPYC, Intel Xeon).", "levels of the glass in our DFT code, once with HSE06 and twice with dielectric-dependent PBE0, 6 runs (98 atoms): 207 to 514 s each on 16 vCPUs (AMD EPYC).", "melt and quench of the film with PET-MAD, 16 runs (118 atoms): 1,985 to 2,770 s each on 4 vCPUs (AMD EPYC).", "relaxation of the sheet on the film with PET-MAD and D3, 16 runs (154 atoms): 447 to 1,553 s each on 4 vCPUs (AMD EPYC).", "r²SCAN+rVV10 relaxation of the stack in our DFT code, 16 runs (154 atoms): 77 to 162 s each on 16 vCPUs (AMD EPYC, Intel Xeon)."]}